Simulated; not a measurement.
{"formula": "Y7Co2Bi2", "space_group": "Imm2", "property": "electric field gradients and quadrupole couplings", "method": {"name": "r²SCAN", "program": "dft", "known_error": "In our tests on 74 crystals, none a known magnet or with a U, 83 quadrupole couplings lay typically 10% from the measured ones, but small ones can be far off, and in four salts with nearly degenerate d orbitals Fe's Mössbauer splittings were mostly 1.6 to 3 times too large."}, "notes": ["The gradients are for atoms at rest. Vzz is the tensor's principal value of largest size. A coupling is the size of eQVzz/h, for the isotope's tabulated quadrupole moment Q (Stone, IAEA, INDC(NDS)-0833, 2021, and for Bi arXiv:2503.19488). A site's number counts its element's sites in the structure's order. The gradients are calculated with harder PAW data than usual, which can change the gradients at elements other than Bi by about a tenth.", "Spin–orbit coupling is left out, which can move the gradients at and beside Bi. In our tests it moved some heavy elements' by next to nothing, and Bi's in Bi₂Se₃ by over half.", "The gradients are those of the magnetic state, whose order, uneven filling of the orbitals or slight distortion can give a site a gradient or an asymmetry that the structure's symmetry forbids. Where it makes a site's atoms differ, the largest is given. An NQR line leaves out the hyperfine field of that order, which would split it.", "The remaining notes are on the crystal's structure and ground state.", "r²SCAN puts the magnetic metals Cr, Fe and Co too low in energy beside many of their compounds, so one that has been made can seem unstable, most of all where that element is among its competing phases.", "r²SCAN can give a metal moments that are too large, or that the real one lacks, and can choose the wrong order."], "caution": "Some of these results are doubtful; see the notes after them.", "values": {"sites": {"Y1": {"Vzz_1e21_V_per_m2": 0.51, "asymmetry": 0.74}, "Y2": {"Vzz_1e21_V_per_m2": 3.66, "asymmetry": 0.93}, "Y3": {"Vzz_1e21_V_per_m2": -3.81, "asymmetry": 0.27}, "Y4": {"Vzz_1e21_V_per_m2": 3.6, "asymmetry": 0.14}, "Co": {"Vzz_1e21_V_per_m2": 6.41, "asymmetry": 0.1, "isotope": "59Co", "quadrupole_coupling_size_MHz": 65.1, "highest_NQR_line_MHz": 13.9}, "Bi1": {"Vzz_1e21_V_per_m2": 49.1, "asymmetry": 0.06, "Vzz_axis": "along a", "isotope": "209Bi", "quadrupole_coupling_size_MHz": 501, "highest_NQR_line_MHz": 83.4}, "Bi2": {"Vzz_1e21_V_per_m2": 21.2, "asymmetry": 0.83, "Vzz_axis": "along a", "isotope": "209Bi", "quadrupole_coupling_size_MHz": 217, "highest_NQR_line_MHz": 34.0}}}, "structure": {"cell": {"a": 3.764, "b": 16.313, "c": 9.887}, "sites": [["Y", "2a", 0, 0, 0], ["Y", "4d", 0, 0.1285, 0.4268], ["Y", "4d", 0, 0.311, 0.6255], ["Y", "4d", 0, 0.3511, 0.2781], ["Co", "4d", 0, 0.2427, 0.9248], ["Bi", "2a", 0, 0, 0.6706], ["Bi", "2b", 0, 0.5, 0.7574]], "relaxed_in": "r²SCAN", "starting_structure": "a calculated one from the Alexandria database"}, "ground_state": {"method": "r²SCAN", "program": "dft", "energy_above_hull_meV_per_atom": 96, "magnetic_order": "antiferromagnetic", "kind_of_order_is_decided_in_this_method": false}, "notes_on_the_results": {"notes": ["At Bi2, a coarser mesh of k-points changes the gradient by 18%.", "By Löwdin's projections, Bi1's p orbital along the axis of Vzz holds 1.16 electrons, and the two across it 1.35 each on average; Bi2's p orbital along the axis of Vzz holds 1.22 electrons, and the two across it 1.33 each on average. These counts move charge from anions to cations, so they compare only between sites with like neighbours, and to about 0.03 electron. In our tests an imbalance of under 0.2 electron followed the gradient poorly.", "At Y1, Y2, Y3, Y4 and Co, a coarser mesh of k-points may change the gradient by up to a quarter, or by 0.04 × 10²¹ V/m² where it is small.", "Where the asymmetry is near 1, Vzz's sign and axis say little.", "The remaining notes are on the crystal's structure and ground state.", "The magnetic order is undecided, since the lowest states are too close to rank with confidence."]}, "run_times": {"this_property": ["r²SCAN single point with electric field gradients, 2 runs (22 atoms, spin-polarised, 800 eV cutoff): 8.9 min (195 k-points) and 19 min (312 k-points) on 16 vCPUs (AMD EPYC).", "r²SCAN single point (22 atoms, 160 k-points, spin-polarised): 4.4 min on 16 vCPUs (AMD EPYC).", "Together these used 8.6 vCPU-hours."]}}